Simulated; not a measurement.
{"formula": "BiCuO2", "space_group": "P2_1/m", "property": "point defect", "of": {"defect": "Pr on Bi's site"}, "method": {"name": "HSE06 supercell at one k-point, with the atoms held where r²SCAN+rVV10 left them after a search in PBEsol, and corrected for its size, with the 4f electrons of Pr held in the core, as many as Pr³⁺ has", "program": "VASP 6.6.1, with our DFT code for the band gap and the permittivities, and pydefect 0.10.1 for the correction", "known_error": "This sort of defect wasn't checked systematically, but donors' levels deeper than 0.1 eV were 0.3 eV from measured ones on average, and anion vacancies' 0.5 eV; any level at which the 4f shell of Pr gains or loses an electron is missing, and so is any charge that needs one."}, "notes": ["Charges from +2 to −2 were calculated, in a supercell of 64 atoms whose images lie 9.7 Å apart. There, at one mean-value k-point, away from Γ, VASP relaxed 13 defect structures with PBEsol, and then, with r²SCAN+rVV10, the best at each charge that the defect held. A relaxation stops, often at its first step in the second functional, once it is predicted to gain under 4 meV more in the first or 8 meV in the second, and that gain is counted. One that runs out of steps may have up to 50 meV left. The size correction (after Kumagai and Oba) uses a static permittivity of 7 to 37 by axis.", "The 4f electrons of Pr are held in the core, so any band edge, level or trapping that they would bring is left out.", "An electron that might trap itself beside it wasn't sought. Only the nearest neighbours are listed, so longer bonds may be left out.", "The remaining notes are on the crystal's structure and ground state.", "r²SCAN binds monovalent Cu in oxides too weakly against divalent Cu and the metal, by about 0.1 eV for each Cu atom in our test against measurement. So it makes Cu₂O unstable against CuO and Cu, though the real one is stable.", "r²SCAN+rVV10 puts Cu's and Ag's filled d levels too high, so such a compound's gap is typically 0.8 to 1.5 eV too narrow, and can close."], "caution": "Some of these results are doubtful; see the notes after them.", "values": {"host_band_gap_eV": 1.83, "stable_charges": [0], "transition_levels": []}, "structure": {"cell": {"a": 6.019, "b": 3.559, "c": 6.624, "beta": 117.71}, "sites": [["Bi", "2e", 0.0864, 0.25, 0.2723], ["Cu", "2e", 0.4667, 0.25, 0.8393], ["O", "2e", 0.1248, 0.25, 0.6964], ["O", "2e", 0.7994, 0.25, 0.9205]], "relaxed_in": "r²SCAN+rVV10", "starting_structure": "a calculated one from the Materials Project"}, "ground_state": {"method": "r²SCAN+rVV10", "program": "our DFT code", "energy_above_hull_meV_per_atom": 63, "magnetic_order": "none"}, "notes_on_the_results": {"notes": ["VASP then ran HSE06 on one of the defect's structures and on the perfect cell, with the atoms held. Those are the states that were stable in r²SCAN or might become so, and the hybrid hasn't tested any other charge. The valence-band top is the perfect cell's highest level, moved by r²SCAN's step from its k-point to the true top, and the gap of 1.8 eV is HSE06's by our DFT code. These values leave out spin–orbit coupling, which narrows the ground state's gap by 0.07 eV.", "The defect is neutral at every Fermi level, with no level found in the gap. No positive state was found to be stable in the gap. No negative state was found to be stable in the gap.", "Counting from the valence-band top, the study from r²SCAN+rVV10's energies, in the same gap, has no level in the gap.", "At a charge of 0, it has 6 O at 2.36 to 2.49 Å, where Bi had 5 O at 2.16 to 2.47 Å.", "At a charge of 0, HSE06 leaves a force of 0.9 eV/Å, net of any in the perfect cell, on an atom, so that state might gain up to some tenths of an eV by relaxing.", "The remaining notes are on the crystal's structure and ground state.", "Learned potentials relaxed some other structures of this formula and put them higher, and DFT didn't calculate them, so one may still be lower."]}, "run_times": {"this_property": ["Our DFT code, r²SCAN single point, 2 runs (8 atoms): 7 s (80 k-points) and 12 s (288 k-points) on 4 vCPUs (AMD EPYC).", "Our DFT code, r²SCAN single point with band energies, 3 runs (8 atoms, 80 k-points): from 9 s (bands at 42 k-points) to 17 s (bands at 153 k-points) on 4 vCPUs (AMD EPYC), summing to 35 s.", "Our DFT code, HSE06 single point with band energies (8 atoms, 128 k-points, bands at 2 k-points): 60 s on 16 vCPUs (AMD EPYC).", "Our DFT code, r²SCAN single point with band energies (8 atoms, 150 k-points, bands at 4 k-points): 9 s on 4 vCPUs (AMD EPYC).", "Our DFT code, r²SCAN DFPT Γ-point phonons, permittivity and Born charges with their ground state (8 atoms, 180 k-points, further k-points of its own for the field's response): 44 s on 16 vCPUs (AMD EPYC).", "pydefect, finite-size charge corrections, 12 runs: 2 to 4 s each on 4 vCPUs, summing to 27 s.", "Its runs, timed or not, include those on the perfect crystal, and the semilocal search for the defect's structures."]}}